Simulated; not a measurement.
{"formula": "CrFe4Co", "space_group": "P4/mmm", "property": "plasma frequency and Fermi velocity", "method": {"name": "r²SCAN", "program": "The DFT code and BoltzTraP2 26.3.1", "known_error": "In our tests on 28 metals, its plasma frequencies missed the measured ones by 13% in the median and were mostly too high, most of all in the magnets Fe and FeSn, at 1.7 and 2.6 times the measured."}, "notes": ["BoltzTraP2 interpolated the bands from 676 irreducible k-points. The sums over the Fermi surface are at 300 K, without spin–orbit coupling. The plasma frequency is Drude's, unscreened. All electrons are taken to have one mean free path λ, which isn't calculated. Correlations that make electrons heavier are left out.", "These are the figures of the magnetic order that is given, and can change much with that order.", "The remaining notes are on the crystal's structure and ground state.", "r²SCAN puts the magnetic metals Cr, Fe and Co too low in energy beside many of their compounds, so one that has been made can seem unstable, most of all where that element is among its competing phases.", "r²SCAN can give a metal moments that are too large, or that the real one lacks, and can choose the wrong order."], "values": {"plasma_frequency_eV": 4.09, "rms_fermi_velocity_1e5_m_per_s": 3.29, "resistivity_times_mean_free_path_1e-16_ohm_m2": 10.9, "lowest_plasma_frequency_eV": 3.49, "highest_plasma_frequency_eV": 4.36, "resistivity_times_mean_free_path_along_best_axis_1e-16_ohm_m2": 9.43, "resistivity_times_mean_free_path_along_worst_axis_1e-16_ohm_m2": 15.5, "spin_polarisation_of_current_percent": 13}, "structure": {"cell": {"a": 2.843, "c": 8.655}, "sites": [["Cr", "1a", 0, 0, 0], ["Fe", "2g", 0, 0, 0.3378], ["Fe", "2h", 0.5, 0.5, 0.1679], ["Co", "1d", 0.5, 0.5, 0.5]], "relaxed_in": "r²SCAN", "starting_structure": "a calculated one from the Alexandria database"}, "ground_state": {"method": "r²SCAN", "program": "dft", "energy_above_hull_meV_per_atom": 114, "magnetic_order": "ferrimagnetic"}, "notes_on_the_results": {"notes": ["The plasma frequency is 4.36 eV in the ab plane and 3.49 along c, with a root mean square of 4.09.", "The resistivity times λ is 9.43 × 10⁻¹⁶ Ω m² in the ab plane and 15.5 along c, with a harmonic mean of 10.9.", "The mean plasma frequency is 3.07 eV for the majority spin and 2.70 eV for the minority spin, which add in squares. In these sums the two spins have 0.35 and 0.33 states per eV and atom, with root-mean-square velocities of 3.44 and 3.12 × 10⁵ m/s. With one relaxation time, the current's spin polarisation is 13%, in favour of the majority spin."]}, "run_times": {"this_property": ["r²SCAN single point with band energies (6 atoms, 1,152 k-points, bands at 112 k-points, spin-polarised): 31 s on 4 vCPUs (AMD EPYC).", "r²SCAN single point with band energies, 5 runs (6 atoms, 1,152 k-points, spin-polarised): from 12 s (bands at 270 k-points) to 18 s (bands at 320 k-points) on 16 vCPUs (AMD EPYC), summing to 78 s.", "BoltzTraP2, band interpolation and Boltzmann transport, 3 runs (6 atoms): from 6 s (14 bands, 112 irreducible k-points) to 10 s (13 bands, 676 irreducible k-points) on 4 vCPUs (Intel Xeon), summing to 22 s.", "Together these used 24 vCPU-minutes."]}}